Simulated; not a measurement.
{"formula": "CaLaRh2As2", "space_group": "Imm2", "property": "orbital make-up of the electronic states", "method": {"name": "r²SCAN, with Löwdin's projections of the states", "program": "our DFT code", "known_error": "In our tests on 61 crystals, our DFT code and VASP agreed within 0.05 eV on a centre and 1 point on a share nine times in ten, but another choice of orbitals often changes a share by 10 to 60% of itself, and typically moves a centre by 0.1 eV, or by 0.3 for an early metal's d and 0.7 for a metal's p."}, "notes": ["Our DFT code projects the states on free atoms' orbitals, made orthogonal by Löwdin's method, and our own script averages over energy, so counts and shares are approximate.", "A shell's centre is the mean energy of the middle 80% of its filled states, over all its element's atoms, and its marks are the means around their 10% and 90% points. Its count includes its share of the bonds, so a formally empty shell has one too.", "Energies are from the Fermi level, and states are counted down to −12 eV, or −17 for La 5d, As 4s and As 4p. A shell may have gaps between its marks, so its centre is a mean and needn't be a level. Weight in a distant band can pull a mark far out, and the centre too.", "Densities of states are of both spins, and are converged to about 5%, except beside narrow peaks and in dips. Those at the Fermi level are averaged over about 0.1 eV, so beside a steep edge they take in its tail.", "The rest of the states lies in shells that aren't named, such as most elements' outer s, or in no orbital, as between the atoms. Most metals' empty p shells aren't projected on, so their neighbours' counts and shares take in part of that weight.", "The empty d shell of Ca is projected on for the shares, and not for the counts.", "The d shells of Ca and La are wide enough to take in part of the neighbours' states, so their weight in the filled states and at the Fermi level can be too high.", "The f shell of La is empty in the free atom, so its count is mixed in from other states, and its weight in the filled states and at the Fermi level depends much on the projection."], "values": {"filled_shells": {"La 5d": {"electrons_per_atom": 2.0, "centre_eV": -2.59, "lower_mark_eV": null, "upper_mark_eV": -0.5}, "La 4f": {"electrons_per_atom": 0.2, "centre_eV": -1.73, "lower_mark_eV": -4.6, "upper_mark_eV": -0.3}, "Rh 4d": {"electrons_per_atom": 8.5, "centre_eV": -2.33, "lower_mark_eV": -4.4, "upper_mark_eV": -0.8}, "As 4s": {"electrons_per_atom": 1.6, "centre_eV": -11.34, "lower_mark_eV": -11.7, "upper_mark_eV": -8.5}, "As 4p": {"electrons_per_atom": 3.8, "centre_eV": -3.45, "lower_mark_eV": -5.0, "upper_mark_eV": -0.7}}, "states_at_the_fermi_level_per_eV_per_atom": 0.56, "mean_states_per_eV_per_atom_in_ranges_from_the_fermi_level": {"−1.5 to 0 eV": 0.79, "−0.3 to 0 eV": 0.59, "0 to 0.3 eV": 0.53, "0 to 1.5 eV": 0.48}, "shares_at_the_fermi_level_percent": {"Rh 4d": 41, "As 4p": 28, "La 5d": 13, "Ca 3d": 7, "La 4f": 3, "As 4s": 2, "the rest": 6}, "states_at_the_fermi_level_per_eV_per_atom_of_its_element": {"Ca 3d": 0.23, "La 5d": 0.43, "La 4f": 0.088, "Rh 4d": 0.69, "As 4s": 0.026, "As 4p": 0.47}}, "structure": {"cell": {"a": 4.193, "b": 4.238, "c": 14.498}, "sites": [["Ca", "2a", 0, 0, 0], ["La", "2b", 0, 0.5, 0.2476], ["Rh", "2a", 0, 0, 0.584], ["Rh", "2b", 0, 0.5, 0.8336], ["As", "2a", 0, 0, 0.4185], ["As", "2b", 0, 0.5, 0.6656]], "relaxed_in": "r²SCAN", "starting_structure": "a calculated one from the Open Quantum Materials Database"}, "ground_state": {"method": "r²SCAN", "program": "our DFT code", "energy_above_hull_meV_per_atom": 24, "magnetic_order": "none"}, "notes_on_the_results": {"notes": ["Part of La 5d lies far down, among the s bands, which pull its lower mark down to −7.9 eV, so that isn't given as a value.", "Within 1.5 eV of the Fermi level the density of states, per eV and atom and averaged over about 0.1 eV, is highest (1.12) at −1.30 eV. It stays above half of that from −2.58 to −0.53 eV, which reaches beyond those 1.5 eV. Within 1.5 eV of the Fermi level it is lowest (0.40) at +0.50 eV."]}, "run_times": {"this_property": ["Our DFT code, r²SCAN single point with density of states, 2 runs (6 atoms, 9×9×9 k-mesh, 16×16×16 k-mesh for the density of states): 37 to 43 s each on 16 vCPUs (AMD EPYC).", "Of these, the runs added for the analysis of the shells (methods run: r²SCAN) used 11 vCPU-minutes.", "Of these, the runs added for the analysis of the Fermi level (methods run: r²SCAN) used 9.9 vCPU-minutes.", "A calculation may also rest on runs that weren't added for it."]}}